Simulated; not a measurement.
{"material": "amorphous SiO₂/largely crystalline HfO₂ with an oxide layer of 50% B and 50% Ca", "family": "dipole layers between amorphous silica and largely crystalline hafnia", "design": {"dopant": "Ca", "codopant": "B", "share": 50}, "added_cations_1e14_per_cm2": {"B": 3.63, "Ca": 3.63}, "method": "Learned potentials made this structure. NEP89 quenched the two films, and PET-MAD relaxed them, and then, with every mass set to 25 u, melted the middle of the stack at 5000 K, held it at 3200 K for 4.5 ps, cooled it to 1400 K in 9 ps and then to 100 K, and relaxed it. r²SCAN at 500 eV (PAW, Γ point, dipole correction) then relaxed it for up to 12 steps, towards 0.12 eV/Å. Atoms tagged 0 stayed where the potentials put them, and those tagged 2 moved as one body. The undoped stacks' and crystalline oxides' values were calculated beforehand in the DFT code, with the same PAW files. A threshold shift is the vacuum step of a blank, which is the same stack with a layer of HfO₂, less this stack's.", "check_against_measurements": "This method missed its check: for six elements, differences between mean shifts were 0.32 V off, where 0.25 was allowed and predicting no change gives 0.44. That supports a large change's direction, and not its size. The other quantities are unchecked. No measured shift was compared for B. No measured shift was compared for Ca.", "limits": "There is no silicon channel, gate metal or fixed charge, and the layer was put at the interface by hand. The potentials have no explicit long-range electrostatics. PET-MAD's energies favour large dipoles more than r²SCAN's do, so it probably exaggerates differences between layers. The slab's free faces can set its gap. The melt's height is fixed by an assumed volume for each oxide, which the added thickness mostly repeats.", "note": "This is one small glass. Its step scatters from glass to glass by 0.6 to 1.2 V, depending on the layer, so only the mean of many is a prediction. A state's shares are as the DFT code divides it among the atoms, and another division would give other shares.", "zero_of_the_shifts": "The blank only adds HfO₂ to HfO₂, which should shift nothing, yet its vacuum step lies 0.26 ± 0.05 V from that of the stack with no layer, for an unknown cause. So the zero of these shifts is unsure by about that much, and those from the blank were mostly more negative than the measured ones.", "threshold_shift_of_all_cells_V": {"mean": -0.657, "standard_error": 0.076, "cells": 128, "mean_from_the_stack_with_no_layer": -0.392}, "r2SCAN": {"vacuum_step_hafnia_less_silica_eV": -1.197, "slab_gap_eV": 3.834, "highest_filled_state_shares": {"Si": 0.0, "O": 0.93, "Hf": 0.05, "Ca": 0.01, "B": 0.0}, "lowest_empty_state_shares": {"Si": 0.0, "O": 0.4, "Hf": 0.6, "Ca": 0.0, "B": 0.0}, "threshold_shift_V": -0.195, "largest_force_left_eV_per_angstrom": 0.05, "dopants": {"B": {"effective_coordination_number": 2.98, "oxygen_bond_angstrom": 1.371, "share_of_its_oxygens_on_Si": 0.33, "share_of_its_oxygens_on_Hf": 0.58}, "Ca": {"effective_coordination_number": 4.47, "oxygen_bond_angstrom": 2.341, "share_of_its_oxygens_on_Si": 0.37, "share_of_its_oxygens_on_Hf": 0.63}}, "Si_O_Si_bridges": 44, "oxygens_on_one_Si": 8, "O_O_bonds": 0}, "structure_from_the_learned_potentials": {"cell_angstrom": [10.5, 10.5, 29.0], "elements": "Si O O O O O O O O O Si Si O Si O O O O O Si O O Si Si Si O O Si O O O O O Si Si Si Si O O O Si O Si O O Si O Si O O O O O O O Si Si O O Si O Si Si O O Si O O O O O Si Hf Hf O Hf Hf O O O Hf O Hf O O O O O O O O O O O Hf Hf O O O O O O O O O O O Hf O O O Hf O Hf Hf O Hf O O Hf O Hf Hf O O Hf O O Hf O O Hf Hf O Hf O O O Hf O Hf O O Hf O Ca O O O O O O O B Ca B Ca O B B O Ca", "tags": "010010000000111110100001100110100011110101010110101010110010011000011110111212122212222222211122112221121221121212111212122211122111212111121221111111111111111111", "positions_angstrom": [[1.001, 0.464, 6.464], [0.574, 9.499, 10.43], [0.733, 9.462, 5.837], [10.414, 1.648, 6.122], [2.555, 9.338, 12.162], [9.079, 9.995, 8.801], [3.467, 5.588, 7.676], [7.79, 6.24, 5.476], [2.524, 7.428, 5.851], [0.857, 7.606, 7.789], [3.625, 1.691, 6.928], [9.263, 5.832, 6.059], [9.331, 2.446, 12.391], [4.027, 9.979, 12.048], [7.747, 0.395, 12.581], [6.434, 2.645, 12.429], [8.245, 6.981, 11.068], [1.061, 4.887, 8.025], [0.827, 0.72, 12.435], [0.24, 6.236, 8.419], [2.949, 3.075, 7.414], [9.174, 3.035, 8.155], [0.988, 7.881, 6.186], [9.158, 5.681, 10.832], [2.585, 4.103, 11.499], [4.939, 6.402, 5.528], [7.831, 2.153, 6.098], [0.188, 1.96, 11.643], [10.479, 6.22, 9.997], [4.55, 7.909, 7.608], [4.959, 1.962, 10.276], [6.599, 3.22, 8.155], [0.977, 0.293, 8.07], [2.572, 4.368, 8.288], [7.814, 1.847, 11.938], [0.012, 0.062, 9.337], [2.765, 5.866, 13.974], [7.178, 9.106, 10.649], [10.41, 6.859, 5.466], [6.164, 7.257, 12.526], [3.802, 6.824, 6.643], [7.823, 2.227, 10.321], [9.294, 2.764, 6.532], [8.18, 4.768, 9.877], [5.089, 1.95, 6.26], [6.787, 7.574, 11.034], [2.761, 4.265, 9.9], [7.906, 3.385, 9.133], [1.275, 3.161, 11.799], [3.947, 0.714, 8.161], [4.281, 0.977, 12.606], [9.305, 6.053, 7.683], [10.465, 1.496, 10.114], [6.349, 5.993, 7.638], [2.273, 5.39, 12.447], [4.96, 2.283, 11.873], [7.565, 9.588, 9.132], [6.233, 4.165, 5.701], [0.074, 8.751, 12.94], [6.339, 5.727, 6.031], [6.504, 0.295, 8.906], [4.983, 0.588, 9.412], [0.993, 9.676, 11.987], [2.498, 0.951, 6.016], [7.126, 8.416, 8.113], [6.422, 2.822, 6.569], [9.533, 4.225, 5.806], [9.549, 5.101, 12.213], [5.721, 7.064, 9.929], [3.954, 3.514, 12.102], [4.466, 9.937, 10.474], [5.906, 7.376, 8.343], [1.816, 1.684, 19.644], [0.205, 6.839, 16.308], [5.528, 0.469, 18.342], [8.844, 7.086, 23.105], [8.802, 6.998, 19.59], [1.84, 8.341, 21.521], [3.708, 1.738, 19.946], [1.844, 0.366, 21.716], [3.593, 9.753, 22.005], [5.343, 8.341, 21.523], [8.851, 0.304, 19.224], [0.096, 5.937, 23.529], [3.593, 3.13, 23.476], [8.843, 5.614, 21.719], [0.093, 8.376, 23.478], [5.341, 3.09, 21.519], [7.089, 3.129, 23.475], [7.092, 8.379, 23.48], [3.594, 0.69, 23.529], [5.24, 6.346, 16.903], [9.566, 4.97, 15.672], [9.292, 0.297, 17.336], [3.593, 4.502, 22.004], [0.093, 9.751, 22.007], [1.141, 8.279, 17.266], [3.557, 4.645, 19.882], [0.094, 3.128, 23.474], [7.092, 0.689, 23.534], [1.844, 3.091, 21.52], [3.016, 6.941, 19.014], [7.32, 9.613, 19.886], [3.594, 5.939, 23.532], [1.759, 0.278, 18.116], [8.842, 8.341, 21.523], [5.345, 0.365, 21.715], [1.685, 8.566, 19.155], [2.315, 1.559, 15.787], [5.342, 5.616, 21.716], [4.074, 6.815, 13.71], [7.093, 9.752, 22.009], [6.368, 7.259, 19.254], [1.845, 7.086, 23.103], [5.324, 2.369, 19.029], [1.826, 3.189, 18.387], [5.404, 9.163, 19.212], [8.842, 0.365, 21.72], [10.201, 1.779, 19.591], [5.344, 1.836, 23.103], [8.03, 5.185, 19.529], [8.843, 1.837, 23.104], [5.342, 7.086, 23.105], [7.091, 5.94, 23.529], [10.47, 9.62, 19.889], [4.9, 5.949, 18.89], [5.907, 4.283, 18.566], [0.094, 0.689, 23.53], [1.844, 1.838, 23.103], [0.078, 4.4, 19.967], [9.594, 8.058, 14.967], [1.715, 5.286, 19.154], [7.092, 4.502, 22.004], [0.36, 6.935, 19.599], [0.094, 4.502, 22.004], [3.501, 9.468, 19.868], [7.48, 1.944, 19.406], [1.45, 6.543, 14.628], [8.911, 3.379, 19.338], [1.846, 5.616, 21.713], [0.542, 0.719, 16.456], [3.589, 8.38, 23.475], [8.842, 3.091, 21.521], [2.605, 3.378, 16.473], [4.804, 8.65, 17.322], [7.5, 9.05, 13.92], [4.855, 9.033, 13.095], [1.44, 5.341, 17.172], [0.469, 10.001, 14.939], [4.287, 2.644, 17.234], [3.012, 4.51, 14.839], [0.134, 2.82, 15.927], [8.822, 3.518, 17.339], [10.42, 8.918, 14.309], [0.19, 4.381, 13.728], [4.978, 7.652, 13.155], [7.427, 5.452, 16.975], [6.24, 8.018, 15.487], [5.438, 7.686, 16.502], [9.702, 3.762, 16.322], [9.012, 6.977, 17.647], [3.922, 0.324, 16.792]]}, "structure_after_r2SCAN": {"cell_angstrom": [10.5, 10.5, 29.0], "elements": "Si O O O O O O O O O Si Si O Si O O O O O Si O O Si Si Si O O Si O O O O O Si Si Si Si O O O Si O Si O O Si O Si O O O O O O O Si Si O O Si O Si Si O O Si O O O O O Si Hf Hf O Hf Hf O O O Hf O Hf O O O O O O O O O O O Hf Hf O O O O O O O O O O O Hf O O O Hf O Hf Hf O Hf O O Hf O Hf Hf O O Hf O O Hf O O Hf Hf O Hf O O O Hf O Hf O O Hf O Ca O O O O O O O B Ca B Ca O B B O Ca", "tags": "010010000000111110100001100110100011110101010110101010110010011000011110111212122212222222211122112221121221121212111212122211122111212111121221111111111111111111", "positions_angstrom": [[1.001, 0.464, 6.464], [0.626, 9.593, 10.426], [0.733, 9.462, 5.837], [10.414, 1.648, 6.122], [2.6, 9.421, 12.213], [9.079, 9.995, 8.801], [3.467, 5.588, 7.676], [7.79, 6.24, 5.476], [2.524, 7.428, 5.851], [0.857, 7.606, 7.789], [3.625, 1.691, 6.928], [9.263, 5.832, 6.059], [9.391, 2.635, 12.291], [4.086, 10.021, 12.031], [7.961, 0.492, 12.523], [6.495, 2.678, 12.413], [8.303, 7.11, 10.692], [1.061, 4.887, 8.025], [0.969, 0.912, 12.34], [0.24, 6.236, 8.419], [2.949, 3.075, 7.414], [9.174, 3.035, 8.155], [0.988, 7.881, 6.186], [9.146, 5.747, 10.795], [2.693, 4.195, 11.453], [4.939, 6.402, 5.528], [7.831, 2.153, 6.098], [0.245, 2.114, 11.564], [10.535, 6.152, 10.007], [4.55, 7.909, 7.608], [4.988, 1.99, 10.261], [6.599, 3.22, 8.155], [0.977, 0.293, 8.07], [2.572, 4.368, 8.288], [7.901, 1.939, 11.902], [0.004, 0.111, 9.331], [2.962, 6.065, 13.84], [7.159, 9.189, 10.67], [10.41, 6.859, 5.466], [6.401, 7.304, 12.49], [3.802, 6.824, 6.643], [7.826, 2.22, 10.285], [9.294, 2.764, 6.532], [8.201, 4.739, 9.915], [5.089, 1.95, 6.26], [6.838, 7.624, 10.955], [2.878, 4.287, 9.865], [7.906, 3.385, 9.133], [1.294, 3.365, 11.7], [3.947, 0.714, 8.161], [4.357, 1.014, 12.598], [9.305, 6.053, 7.683], [10.476, 1.573, 10.064], [6.349, 5.993, 7.638], [2.443, 5.55, 12.32], [5.018, 2.314, 11.854], [7.565, 9.588, 9.132], [6.233, 4.165, 5.701], [0.044, 8.995, 12.904], [6.339, 5.727, 6.031], [6.504, 0.295, 8.906], [4.992, 0.611, 9.401], [1.064, 9.84, 11.965], [2.498, 0.951, 6.016], [7.126, 8.416, 8.113], [6.422, 2.822, 6.569], [9.533, 4.225, 5.806], [9.36, 5.393, 12.295], [5.694, 7.109, 9.934], [4.008, 3.541, 12.096], [4.445, 9.973, 10.447], [5.906, 7.376, 8.343], [2.252, 1.971, 19.446], [0.589, 7.104, 16.243], [5.946, 0.872, 18.115], [9.326, 7.52, 22.873], [9.192, 7.099, 19.468], [2.322, 8.774, 21.289], [4.137, 2.134, 19.764], [2.326, 0.8, 21.484], [4.075, 10.186, 21.772], [5.825, 8.774, 21.291], [9.324, 0.711, 19.056], [0.578, 6.37, 23.297], [4.075, 3.564, 23.244], [9.325, 6.048, 21.487], [0.575, 8.81, 23.246], [5.824, 3.524, 21.287], [7.571, 3.562, 23.243], [7.574, 8.813, 23.248], [4.076, 1.123, 23.297], [5.63, 6.726, 16.755], [9.958, 5.237, 15.472], [9.719, 0.635, 17.168], [4.075, 4.935, 21.772], [0.575, 10.185, 21.775], [1.524, 8.638, 17.055], [4.064, 5.028, 19.668], [0.576, 3.562, 23.242], [7.574, 1.123, 23.302], [2.326, 3.525, 21.288], [3.511, 7.307, 18.765], [7.754, 10.081, 19.673], [4.076, 6.373, 23.3], [2.251, 0.617, 17.882], [9.324, 8.775, 21.291], [5.827, 0.799, 21.483], [2.166, 8.938, 18.929], [2.67, 1.834, 15.553], [5.824, 6.049, 21.484], [4.325, 6.909, 13.639], [7.575, 10.185, 21.777], [6.964, 7.642, 19.037], [2.327, 7.52, 22.871], [5.724, 2.753, 18.791], [2.226, 3.582, 18.306], [5.899, 9.567, 18.965], [9.324, 0.798, 21.488], [10.627, 2.258, 19.361], [5.826, 2.27, 22.871], [8.105, 5.364, 19.661], [9.325, 2.271, 22.872], [5.825, 7.52, 22.873], [7.574, 6.374, 23.297], [11.048, 10.164, 19.688], [5.458, 6.278, 18.738], [6.305, 4.62, 18.119], [0.576, 1.123, 23.298], [2.326, 2.272, 22.871], [0.338, 5.017, 19.686], [9.854, 8.309, 15.019], [2.186, 5.689, 18.99], [7.574, 4.936, 21.772], [0.836, 7.409, 19.386], [0.576, 4.936, 21.772], [4.0, 9.863, 19.632], [7.891, 2.32, 19.214], [1.67, 6.812, 14.442], [9.266, 3.764, 19.124], [2.328, 6.05, 21.481], [0.974, 0.944, 16.276], [4.071, 8.814, 23.243], [9.324, 3.524, 21.289], [2.867, 3.644, 16.336], [5.383, 9.07, 17.036], [7.952, 9.054, 13.594], [5.026, 9.097, 12.97], [1.868, 5.686, 17.018], [0.843, 10.186, 14.787], [4.587, 2.95, 17.035], [3.219, 4.725, 14.685], [0.534, 3.111, 15.863], [9.118, 3.868, 17.129], [10.633, 9.147, 14.294], [0.374, 4.716, 13.523], [5.228, 7.747, 13.114], [7.724, 5.745, 16.433], [6.636, 8.156, 15.17], [5.875, 8.009, 16.267], [10.066, 4.053, 16.169], [9.409, 6.923, 17.543], [4.413, 0.71, 16.481]]}, "run_times": ["melt and quench of 2 cells with the learned potential PET-MAD, 64 runs (162 atoms): 2,116 to 6,489 s each on 4 vCPUs (AMD EPYC, Intel Xeon).", "r²SCAN relaxation, 128 runs (162 atoms): 113 to 1,052 s each on 16 vCPUs (AMD EPYC, Intel Xeon).", "HSE06 single point, 4 runs (162 atoms): 430 to 796 s each on 16 vCPUs (AMD EPYC, Intel Xeon)."]}